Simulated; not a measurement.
{"formula": "Fr2ThBr6", "space_group": "Fm-3m", "property": "spin–orbit splittings at the band edges", "method": {"name": "r²SCAN with spin–orbit coupling", "program": "dft", "known_error": "In our tests on 11 semiconductors with no atom heavier than tellurium, r²SCAN's split-off energies were typically 5% under the measured ones (in Carrier and Wei, arXiv:cond-mat/0403409), while its gaps are usually too narrow, and its spin splittings have had only one test against measurement (Sakano et al., arXiv:1205.3005)."}, "notes": ["The bands, and so the gap, were made self-consistent with spin–orbit coupling, with no atom moved.", "The crystal has an inversion, which with time reversal keeps every level twofold, so no band's spins are split.", "The remaining notes are on the crystal's structure and ground state.", "Nearly all the compounds of Fr from which the hull is built are copies of like elements' compounds, so a missing competing phase is likelier than usual.", "The gap of a halide in r²SCAN+rVV10 is typically 25 to 35% too narrow, by our tests.", "With spin–orbit coupling a gap in r²SCAN+rVV10 is usually too narrow, so it needn't be nearer the real one than the gap without."], "structure": {"cell": {"a": 11.192}, "sites": [["Fr", "8c", 0.25, 0.25, 0.25], ["Th", "4a", 0, 0, 0], ["Br", "24e", 0.2533, 0, 0]], "relaxed_in": "r²SCAN+rVV10", "starting_structure": "a guess, made by putting other elements into another crystal's structure, with its cell estimated from like compounds, by learned potentials and a fit to DFT's volumes"}, "values": {"r²SCAN_gap_without_the_coupling_eV": 4.47, "r²SCAN_gap_with_the_coupling_eV": 4.33, "valence_top_at": "Γ", "conduction_bottom_at": "Γ", "valence_spin_splitting_meV": 0, "valence_spin_splitting_coefficient_α_eV_Å": 0, "conduction_spin_splitting_meV": 0, "conduction_spin_splitting_coefficient_α_eV_Å": 0}, "ground_state": {"method": "r²SCAN+rVV10", "program": "dft", "energy_above_hull_meV_per_atom": 0, "magnetic_order": "none"}, "notes_on_the_results": {"notes": ["Without the coupling, the valence edge at Γ is a threefold level. With it, the second pair of levels there lies under 1 meV lower than the first, and the third 162 meV lower. The closest fit to one threefold level has a split-off energy of 162 meV. That doesn't count as a value, since without the coupling another level lies only 274 meV beyond it, and may be among those pairs.", "Without the coupling, the conduction edge isn't a threefold level that lies clear of the other bands, so it gets no split-off energy."]}, "run_times": {"this_property": ["r²SCAN single point, 2 runs (9 atoms): 8 s (3×3×3 k-mesh) and 11 s (5×5×5 k-mesh) on 4 vCPUs (Intel Xeon).", "r²SCAN single point with band energies, 2 runs (9 atoms, 3×3×3 k-mesh): 8 s (bands at 2 k-points) and 16 s (bands at 20 k-points) on 4 vCPUs (Intel Xeon).", "r²SCAN+SOC single point with band energies (9 atoms, 3×3×3 k-mesh, with a search for the band edges over many further k-points): 44 s on 16 vCPUs (Intel Xeon).", "Together these used 15 vCPU-minutes."]}}